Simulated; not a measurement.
{"formula": "LiAlSe2", "space_group": "Pna2_1", "property": "Seebeck coefficient against doping and temperature", "of": {"carriers": "electrons"}, "method": {"name": "Boltzmann equation at a constant relaxation time, on r²SCAN's bands with spin–orbit coupling", "program": "The DFT code and BoltzTraP2 26.3.1", "known_error": "In our only tests with gaps over 1 eV in r²SCAN, on three oxides and TiCoSb, whose gaps reach 2.2 eV, it fell short of all 14 measured coefficients, typically by a third. Our checks add no k-points between the lines that a note describes, so a value can occasionally be off by several times what they show, above all where many bands cross near an edge, as in a supercell."}, "notes": ["Each mass is that of one parabolic band with as many electrons and the same conductivity or Seebeck coefficient.", "The values without an axis are for grains of all orientations side by side.", "While one sign of carrier conducts, the coefficient depends on how the relaxation time changes with energy, and not on its length. The second set of values has scattering in proportion to the density of states, which in doped crystals missed measurements by more, nearly always falling short, and sometimes had the wrong sign.", "The highest power factor is sought among the dopings of 10¹⁷ to 10²¹ per cm³ that give the coefficient the carriers' own sign, and leave the Fermi level within 0.5 eV of the gap.", "Doping only moves the Fermi level in the static crystal's bands, which is crude at 10²¹ per cm³. Phonon drag and polarons are left out, and whether the crystal can be so doped or so heated isn't calculated.", "The remaining notes are on the crystal's structure and ground state.", "The gap in r²SCAN is typically 20 to 30% too narrow, by our tests."], "structure": {"cell": {"a": 6.855, "b": 8.284, "c": 6.563}, "sites": [["Li", "4a", 0.0865, 0.1221, 0], ["Al", "4a", 0.0733, 0.626, 0.0037], ["Se", "4a", 0.0644, 0.616, 0.3692], ["Se", "4a", 0.0943, 0.1369, 0.39]], "relaxed_in": "r²SCAN", "starting_structure": "a measured one from the Crystallography Open Database"}, "values": {"net_doping_per_cm3": [1e+18, 1e+19, 1e+20, 1e+21], "seebeck_coefficient_microvolt_per_K": {"300 K": [-350, -179, -144, -63], "600 K": [-574, -386, -240, -105], "900 K": [-684, -488, -303, -137]}, "seebeck_coefficient_with_scattering_by_density_of_states_microvolt_per_K": {"300 K": [-286, null, 27, -24], "600 K": [-415, -222, -57, -10], "900 K": [-509, -313, -129, -19]}, "seebeck_coefficient_by_axis_microvolt_per_K": {"a": {"300 K": [-338, -161, -87, -87], "600 K": [-526, -338, -204, -129], "900 K": [-664, -468, -293, -156]}, "b": {"300 K": [-348, -178, -139, -71], "600 K": [-576, -388, -245, -119], "900 K": [-695, -499, -315, -153]}, "c": {"300 K": [-360, -194, -172, -52], "600 K": [-597, -408, -251, -89], "900 K": [-685, -488, -299, -118]}}, "conductivity_over_relaxation_time_1e18_per_ohm_m_s": {"300 K": [0.092, 0.87, 5.8, 40], "600 K": [0.058, 0.56, 4.8, 36], "900 K": [0.042, 0.42, 3.9, 31]}, "conductivity_over_relaxation_time_by_axis_1e18_per_ohm_m_s": {"a": {"300 K": [0.082, 0.76, 3.7, 16], "600 K": [0.04, 0.38, 2.7, 17], "900 K": [0.024, 0.24, 2.1, 16]}, "b": {"300 K": [0.089, 0.84, 5.4, 37], "600 K": [0.055, 0.54, 4.5, 35], "900 K": [0.041, 0.41, 3.9, 33]}, "c": {"300 K": [0.1, 1.0, 8.2, 66], "600 K": [0.079, 0.78, 7.1, 55], "900 K": [0.06, 0.6, 5.7, 45]}}, "fermi_level_above_the_conduction_band_bottom_eV": {"300 K": [-0.03, 0.04, 0.15, 0.28], "600 K": [-0.17, -0.05, 0.09, 0.26], "900 K": [-0.35, -0.18, 0.01, 0.23]}, "conductivity_mass_in_electron_masses": {"300 K": [0.31, 0.32, 0.49, 0.71], "600 K": [0.49, 0.5, 0.59, 0.79], "900 K": [0.67, 0.68, 0.72, 0.9]}, "seebeck_mass_in_electron_masses": {"300 K": [0.33, 0.37, 1.2, 2.1], "600 K": [0.94, 1.0, 1.5, 1.9], "900 K": [1.5, 1.5, 1.6, 1.8]}, "highest_power_factor_over_relaxation_time_1e10_W_per_m_K2_s": {"300 K": 21, "600 K": 45, "900 K": 62}, "doping_at_that_power_factor_per_cm3": {"300 K": 4e+20, "600 K": 5e+20, "900 K": 7e+20}, "seebeck_coefficient_at_that_power_factor_microvolt_per_K": {"300 K": -106, "600 K": -145, "900 K": -165}, "gap_of_these_bands_eV": 3.71}, "ground_state": {"method": "r²SCAN", "program": "dft", "energy_above_hull_meV_per_atom": 0, "magnetic_order": "none"}, "notes_on_the_results": {"notes": ["The bands have a gap of 3.71 eV, against a gap of 3.81 eV without spin–orbit coupling.", "Within 0.3 eV of their bottom, the conduction bands have minima at Γ (one valley), at a point near k = (0.38, 0, 0.35) (2 valleys, in one spin–orbit branch, 0.17 eV higher), at a point near k = (0, 0, 0.35) (2 valleys, in one spin–orbit branch, 0.17 eV higher), at a point near k = (0.5, 0, 0.37) (2 valleys, 0.23 eV higher) and further off at other points. Here k is in the reciprocal axes of the conventional cell. Valleys with a barrier of under 15 meV between them count as one. Where the coupling parts the spins, a valley that is named for a point may lie beside it. Where two bands cross, the interpolation can make the crossing look like a valley.", "The sums count the calculated bands' states within 1.2 eV of the band edges, with BoltzTraP2's limit on the Fermi function's argument (fd._FD_XMAX) set to 60. For the second set, our script finds the mean squared velocity at each energy in bins of 0.005 meV, on up to eight randomly shifted k-meshes.", "BoltzTraP2 interpolated the bands from 571 k-points that symmetry leaves distinct, and misses further points near the edges by about 2 meV. The crystal's lattice planes lie up to 8.3 Å apart, so each k-point near a band edge was put on a line of 12 across the zone, at right angles to those planes. As a check, the sums were repeated with lines of half as many, and with a Fourier series that is smoother from one line to the next, each time with other random shifts. That changes the given tables of Seebeck coefficients and conductivities by 5% or less, with a coefficient's size taken as at least 86 μV/K and at most 500. Any that it changes by over 5%, or doesn't give, is null, as is an axis's coefficient wherever its conductivity is. So is any mass or power factor that rests on one, or itself changes by over 10%, or whose best doping isn't settled."]}, "run_times": {"this_property": ["r²SCAN+SOC single point with band energies, 3 runs (16 atoms, 36 k-points): from 26 s (bands at 26 k-points) to 83 s (bands at 107 k-points) on 16 vCPUs (AMD EPYC), summing to 2.9 min.", "r²SCAN+SOC single point with band energies, 2 runs (16 atoms, 36 k-points, bands at 198 k-points): 3.3 to 4.1 min each on 16 vCPUs (Intel Xeon).", "BoltzTraP2, band interpolation and Boltzmann transport, 3 runs (16 atoms, 32 bands): from 29 s to 34 s (both of those: 571 irreducible k-points) on 4 vCPUs (Intel Xeon), summing to 96 s.", "BoltzTraP2, band interpolation and search for valleys (16 atoms, 32 bands, 181 irreducible k-points): 2 s on 4 vCPUs (Intel Xeon).", "Together these used 2.9 vCPU-hours."]}}